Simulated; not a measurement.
{"formula": "Ba2MnNpS6", "space_group": "C2/m", "property": "relaxed structure and formation energy", "method": {"name": "r²SCAN", "program": "dft", "known_error": "On compounds of Pa to Cm in our tests, with or without rVV10, it missed over 50 measured formation enthalpies by 0.07 to 0.08 eV per atom and 147 volumes by 2.2% on average."}, "notes": ["A learned potential took the relaxation's first steps, and DFT finished it. No distortion of lower symmetry was looked for, except any that an order of spins or orbitals brings, so the crystal may be unstable against one.", "The values with spin–orbit coupling rest on a further run, with no atom moved and the spins started along c. All the others leave it out. With Pa to Cm we haven't tested the coupling's effect on the formation energy against measurement, and it can differ much between functionals and between programs.", "The hull is built from a list of measured and predicted phases of these elements, in the same method. Most of those were relaxed by a learned potential and then loosely by DFT, which in a few left the potential's cell as it was.", "In our tests the cohesive energies of 22 transition metals missed by 0.4 eV per atom on average, and a compound carries its elements' errors in proportion.", "In our tests the cohesive energies of Th to Cm missed by up to 1 eV per atom.", "A label such as S1 counts that element's sites, in the structure's order.", "Our list of phases has no other structure of this formula, so none was compared.", "A partly filled 5f shell has several states in r²SCAN, and a calculation can end in one that is up to 0.1 eV per atom above the lowest, with another gap and another ranking of the magnetic orders.", "The moments on neptunium are the spins alone, without the orbital moment, which opposes the spin and is usually as large or larger. The real moments on neptunium, and their order, may be quite different, or they may vanish.", "Neptunium has no stable isotope, so this crystal is radioactive.", "Its two gaps alone don't show whether spin–orbit coupling has inverted the bands.", "r²SCAN can choose the wrong magnetic order, or give one to a crystal that really has none."], "values": {"formation_energy_eV_per_atom": -1.792, "energy_above_hull_meV_per_atom": 41, "cohesive_energy_eV_per_atom": 4.73, "band_gap_eV": 0.13, "gap_is_direct": false, "least_direct_gap_eV": 0.23, "density_g_per_cm3": 5.13, "volume_Å3_per_atom": 24.56, "magnetic_order": "ferromagnetic", "kind_of_order_is_decided_in_this_method": true, "net_moment_μB_per_formula_unit": 6.0, "formation_energy_with_spin_orbit_eV_per_atom": -1.804, "band_gap_with_spin_orbit_eV": 0.23, "dimensions_of_bonding": 3, "is_polar": false, "nearest_neighbours_Å": {"Mn–S": 2.45, "Np–S": 2.55, "Ba–S": 3.18}, "neighbours": {"Ba": "12 S at 3.18 to 3.95 Å [BaS₁₂ cuboctahedron]", "Mn": "6 S (2 at 2.45 and 4 at 2.47 Å) [MnS₆ octahedron]", "Np": "6 S at 2.55 Å [NpS₆ octahedron]", "S1": "1 Mn at 2.45 Å, 1 Np at 2.55 Å and 4 Ba (1 at 3.18, 2 at 3.52 and 1 at 3.95 Å)", "S2": "1 Mn at 2.47 Å, 1 Np at 2.55 Å and 4 Ba (2 at 3.29 to 3.30 and 2 at 3.72 to 3.75 Å)"}, "lowest_mixture_of_other_formulas": [{"formula": "BaMnS3", "space_group": "Pnma", "share_of_atoms": 0.5, "formation_energy_eV_per_atom": -1.486, "structure_is_from": "OQMD"}, {"formula": "BaNpS3", "space_group": "Pnma", "share_of_atoms": 0.5, "formation_energy_eV_per_atom": -2.18, "structure_is_by_analogy": true}], "energy_above_that_mixture_meV_per_atom": 41}, "structure": {"cell": {"a": 12.157, "b": 6.987, "c": 7.124, "beta": 125.73}, "sites": [["Ba", "4i", 0.2524, 0, 0.7556], ["Mn", "2a", 0, 0, 0], ["Np", "2d", 0, 0.5, 0.5], ["S", "4i", 0.2448, 0, 0.3021], ["S", "8j", 0.0301, 0.2453, 0.7838]], "relaxed_in": "r²SCAN", "before_relaxation": {"source": "a calculated one from the Alexandria database", "space_group": "C2/m", "cell": {"a": 12.169, "b": 6.998, "c": 7.13, "beta": 125.71}, "sites": [["Ba", "4i", 0.2526, 0, 0.7563], ["Mn", "2a", 0, 0, 0], ["Np", "2d", 0, 0.5, 0.5], ["S", "4i", 0.2442, 0, 0.3009], ["S", "8j", 0.0296, 0.2447, 0.7835]]}}, "notes_on_the_results": {"notes": ["Through its 12 S, Ba shares faces with 6 Ba, 4 Mn and 4 Np, and corners with 12 Ba. Through its 6 S, Mn shares faces with 8 Ba, and corners with 6 Np. Through its 6 S, Np shares faces with 8 Ba, and corners with 6 Mn.", "The formation energy is relative to bcc Ba, antiferromagnetic δ-Mn (lower in r²SCAN than its usual form), α-Np and orthorhombic S₈.", "The band gap is indirect, from the zone-boundary point k = (0.5, 0.5, −0.5) to the zone-boundary point k = (0.5, 0.5, 0). Both edges of the gap belong to the majority spin. The least direct gap within one spin lies at the zone-boundary point k = (0.5, 0.5, −0.5). r²SCAN puts the filled 5f levels of neptunium too high and the empty ones too low, so the real gap may be much wider than r²SCAN's. Here k is in the reciprocal axes of the conventional cell."]}, "run_times": {"relaxation_and_ground_state": ["The learned potential PET-OMat, first guess at the structure, which DFT may not use (10 atoms): 11 s on 4 vCPUs (AMD EPYC).", "r²SCAN single point, 5 runs (10 atoms, spin-polarised): from 37 s (48 k-points) to 77 s (72 k-points, light settings) on 4 vCPUs, summing to 4.4 min.", "r²SCAN single point, 20 runs (spin-polarised): from 11 s (20 atoms, 36 k-points, light settings) to 4.3 min (20 atoms, 64 k-points, light settings) on 16 vCPUs, summing to 19 min.", "r²SCAN relaxation, 3 runs (spin-polarised): from 59 s (10 atoms, 72 k-points, 6 steps) to 97 s (20 atoms, 90 k-points, 5 steps) on 16 vCPUs, summing to 3.8 min.", "r²SCAN single point with band energies, 2 runs (10 atoms, 162 k-points, spin-polarised): 37 s (bands at 29 k-points) and 56 s (bands at 151 k-points) on 16 vCPUs (Intel Xeon).", "r²SCAN single point with band energies (10 atoms, 48 k-points, bands at 11 k-points, spin-polarised): 56 s on 4 vCPUs (Intel Xeon).", "r²SCAN+SOC single point with band energies, 2 runs (10 atoms, 48 k-points): 60 s (bands at 11 k-points) and 6.8 min (with a search for the band edges over many further k-points) on 16 vCPUs (Intel Xeon).", "Together these used 8.9 vCPU-hours."]}}